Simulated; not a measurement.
{"formula": "RuMo2Se4", "space_group": "P-1", "property": "point defect", "of": {"defect": "Ru vacancy"}, "method": {"name": "r²SCAN supercell at one k-point, searched from several starting structures in PBEsol, corrected for its size, and set against HSE06's band edges", "program": "VASP 6.6.1, with our DFT code for the band edges and the permittivity, and pydefect 0.10.1 for the correction"}, "notes": ["Charges from +2 to −2 were calculated, in a supercell of 56 atoms whose images lie 10.9 Å apart. There, at one mean-value k-point, away from Γ, VASP relaxed ten defect structures with PBEsol, and then, with r²SCAN, the best at each charge that the defect held. A relaxation stops, often at its first step in the second functional, once it is predicted to gain under 4 meV more in the first or 8 meV in the second, and that gain is counted. One that runs out of steps may have up to 50 meV left. The size correction (after Kumagai and Oba) uses a static permittivity of 13.6 to 18.0 by axis.", "Two or more of the vacancy's holes can bond the anions around it in many ways, and the search began from few of those. In our tests on cations' vacancies a wider one lowered some states by over 1 eV, and changed the stable charges of 25 of 38, mostly by adding a positive one low in the gap. So at the charges that hold that many holes the energy may be too high, and a stable charge or a level may be missing or wrong."], "caution": "Some of these results are doubtful; see the notes after them.", "structure": {"cell": {"a": 6.705, "b": 6.709, "c": 6.814, "alpha": 92.14, "beta": 94.38, "gamma": 94.02}, "sites": [["Ru", "2i", 0.0504, 0.4108, 0.238], ["Mo", "2i", 0.0845, 0.7625, 0.448], ["Mo", "2i", 0.2633, 0.4589, 0.5906], ["Se", "2i", 0.1222, 0.285, 0.8825], ["Se", "2i", 0.2304, 0.1311, 0.3809], ["Se", "2i", 0.2769, 0.7873, 0.7835], ["Se", "2i", 0.3705, 0.6265, 0.2716]], "relaxed_in": "r²SCAN", "starting_structure": "a calculated one from the Materials Project"}, "values": {"host_band_gap_eV": 0.91, "stable_charges": [0, -1, -2], "further_charges_may_be_stable": true, "transition_levels": [{"charges": "0/-1", "above_valence_band_eV": 0.17, "below_conduction_band_eV": 0.74, "kind": "probably a shallow acceptor"}, {"charges": "-1/-2", "above_valence_band_eV": 0.79, "below_conduction_band_eV": 0.12}], "formation_energy_with_fermi_level_at_valence_band_top_eV": {"0": 2.91, "-1": 3.08, "-2": 3.87}, "formation_energy_with_fermi_level_in_mid_gap_eV": 2.62, "growth_for_these_energies": {"favours_the_defect": "most", "chemical_potentials_from_elements_at_0_K_eV": {"Ru": -0.23}, "in_equilibrium_with": ["solid MoSe₂ from the Materials Project"]}, "opposite_growth": {"chemical_potentials_from_elements_at_0_K_eV": {"Ru": 0.0}, "in_equilibrium_with": ["elemental Ru"], "adds_to_formation_energy_eV": 0.23}, "unpaired_electrons": {"0": 0, "-1": 1, "-2": 0}}, "ground_state": {"method": "r²SCAN", "program": "our DFT code", "energy_above_hull_meV_per_atom": 0, "magnetic_order": "none"}, "notes_on_the_results": {"notes": ["Aligned by the mean electrostatic potential, HSE06's valence-band top lies 0.16 eV below r²SCAN's, and its conduction-band bottom 0.16 eV above r²SCAN's, whose gap is 0.59 eV with the supercell's settings. Unless it is said below, a deep level stays put while those edges move, so its depth changes by that edge's shift.", "At a charge of 0 the hole has a wide orbital made of the band's own states, so that hole's energy is counted from the valence-band top, and moves with it from r²SCAN to HSE06.", "At a charge of 0, its 5 nearest Se (at first 2.48 to 2.63 Å away) move by under 0.05 Å on average, and its 4 nearest Mo (at first 2.66 to 2.70 Å away) move about 0.05 Å inwards. At a charge of −1, with one unpaired electron and 44% of the atoms' spin on two Mo and one Se, its 5 nearest Se (at first 2.48 to 2.63 Å away) move by under 0.05 Å on average, and its 4 nearest Mo (at first 2.66 to 2.70 Å away) move about 0.05 Å inwards. At a charge of −2, its 5 nearest Se (at first 2.48 to 2.63 Å away) move by under 0.05 Å on average, and its 4 nearest Mo (at first 2.66 to 2.70 Å away) move about 0.05 Å inwards.", "The following capture's numbers are only for information, and aren't settled, since a carrier has a wide orbital, which so small a cell confines. At a charge of 0 the defect can capture an electron from the conduction-band bottom, which frees 0.74 eV. The atoms then move, by 0.9 amu^½ Å in mass-weighted distance, and give 0.03 eV to phonons, so the emission peaks at 0.71 eV. They relax too little within the cell for the phonons' energy to be told from noise, but by a classical estimate the band is 0.10 eV wide at half its height at 300 K. As it came, that energy is 25 meV, for a Huang–Rhys factor of 1.3, which is only for information. The two states' parabolas cross 4.0 eV up, which is the classical barrier to capture without light. Any error in HSE06's gap passes into these energies.", "This method has missed carriers that trap themselves on low-spin Co in its oxides, so it may miss one on Ru here, and a level near a band edge may in truth be deeper. That near the conduction-band bottom, and at so high a charge, (−1/−2) may not lie in the gap at all, given the error of the correction for the cell's size.", "The level (0/−1) is probably shallow, since nearly all of its depth is the correction for the cell's size. The level (−1/−2) lies inside r²SCAN's own conduction band, and would leave the gap if it moved with that edge to HSE06's.", "The remaining notes are on the crystal's structure and ground state.", "At its size, the gap in r²SCAN is typically 20 to 40% too narrow, by our tests, and can be under half the real one."], "on_the_method": {"known_error": "This sort of defect wasn't checked systematically, but donors' levels deeper than 0.1 eV were 0.4 eV from measured ones on average, and anion vacancies' 0.6 eV; formation energies were 0.5 eV off for Schottky and Frenkel pairs, nearly all in halides, and a like calculation of neutral oxygen vacancies was 0.8 eV off."}}, "run_times": {"this_property": ["Our DFT code, r²SCAN single point (14 atoms, 36 k-points): 13 s on 4 vCPUs (AMD EPYC).", "Our DFT code, HSE06 single point with band energies (14 atoms, 48 k-points, bands at 1 k-point): 6.0 min on 16 vCPUs (AMD EPYC).", "Our DFT code, HSE06 single point (14 atoms, 48 k-points): 3.4 min on 16 vCPUs (Intel Xeon).", "Our DFT code, r²SCAN single point with band energies (14 atoms, 72 k-points, bands at 4 k-points): 12 s on 16 vCPUs (Intel Xeon).", "Our DFT code, r²SCAN DFPT Γ-point phonons, permittivity and Born charges with their ground state (14 atoms, 128 k-points, further k-points of its own for the field's response): 6.6 min on 16 vCPUs (AMD EPYC).", "pydefect, finite-size charge corrections, 12 runs: 3 s each on 4 vCPUs (AMD EPYC), summing to 36 s.", "Its runs, timed or not, include those on the perfect crystal, and any on an element, but not those behind its hull of competing phases."]}}